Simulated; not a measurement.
{"material": "amorphous La₄₉Al₂₈Zr₂₃ oxide", "family": "amorphous high-κ oxides", "design": {"base": "La", "second": "Al", "second_percent": 28, "third": "Zr", "third_percent": 23, "fourth": null, "fourth_percent": 0, "nitrogen": 0}, "nominal_atomic_percent": {"Al": 10.71, "La": 18.74, "O": 61.76, "Zr": 8.8}, "method": "One cell of this glass, which learned potentials quenched from the melt and DFT then relaxed. One cell's values scatter about the glass's. Springs kept the hot anions from pairing. So fast a quench leaves more disorder than a real glass has, and the composition may really crystallise or unmix. VASP then calculated the cells in r²SCAN+rVV10 at one k-point, without spin. A cell counts as relaxed if no force is over 0.15 eV/Å. A learned potential proposes how the ions follow a strain or a field, and directions in which it slides are pinned. That can leave one cell's modulus a fifth too high. The moduli are Voigt's averages, an upper bound. Neighbours are counted within 1.32 times the cation's usual distance to its three nearest anions, and their means are over the cations. The mean bond length averages each kind of bond's median. The formation energy is from the elements' crystals and molecules, whose runs had their own cutoff and k-meshes, with no correction. The electrons' responses are plain r²SCAN's. The spectrum is of independent electrons on a finer mesh, with the empty bands raised by HSE06's shift. Tauc's line is fitted where α is 30,000 to 200,000 per cm, and no gap is given where it ends well below the cells' lowest transitions. The index is at 633 nm, from ε∞ in a finite field, with that spectrum's dispersion.", "check_against_measurements": {"summary": "Against measurements on dense films and bulk glasses of oxides and oxynitrides, this method's mean error, and its root-mean-square error in a change, were: density 1% low and 5% (45 cases); Young's modulus 18% low and 21% (29 cases); index 1% high and 3% (34 cases); dielectric constant κ 3% low and 37% (76 cases); Tauc gap 13% low and 23% (31 cases, and 1 with no value). Over amorphous materials of all sorts, they were 1% high and 2% for 50 bond lengths, and 1% high and 13% for 53 coordination numbers. No formation energy or thermal conductivity was compared.", "properties": {"density": {"bar": "met", "least_change_taken_as_resolved": "12%"}, "Young's modulus": {"bar": "missed, with an error in a change of 21% (23% among films), against a bar of 11% and 64% for predicting no change", "least_change_taken_as_resolved": "26%"}, "refractive index": {"bar": "missed, with an error in a change of 4.1% among films, against a bar of 3.5% and 19% for predicting no change", "least_change_taken_as_resolved": "7%"}, "dielectric constant κ": {"bar": "missed, with an error in a change of 37% (45% among films), against a bar of 15% and 90% for predicting no change", "least_change_taken_as_resolved": "57%"}, "Tauc gap": {"bar": "missed, with an error in a change of 23%, against a bar of 9% and 39% for predicting no change", "least_change_taken_as_resolved": "26%"}, "mean bond length": {"bar": "missed, with an error in a change of 2.7% among films, against a bar of 2% and 22% for predicting no change", "least_change_taken_as_resolved": "4%"}, "mean coordination number": {"bar": "missed, with an error in a change of 13% (15% among films), against a bar of 10% and 69% for predicting no change", "least_change_taken_as_resolved": "17%"}}}, "known_limit": "In the comparison with measurements, five of nine films with much La or Zr had a calculated κ of 1.6 to 1.8 times the measured one, though two of LaLuO₃ had a third too little. So a rise in κ that comes from adding either may not be real.", "atoms_in_the_cell": {"Al": 11, "La": 19, "O": 63, "Zr": 9}, "density_g_per_cm3": 5.471, "youngs_modulus_gpa": 107.813, "mean_coordination": 6.231, "mean_bond_length_angstrom": 2.291, "formation_energy_ev_per_atom": -3.615, "static_dielectric_constant": 20.477, "refractive_index": 2.01, "tauc_gap_ev": 5.521, "bulk_modulus_gpa": 100.761, "shear_modulus_gpa": 40.787, "electronic_dielectric_constant": 3.926, "hse06_gap_between_levels_at_gamma_ev": 5.386, "failures": [], "structure_from_the_learned_potential": {"cubic_cell_side_angstrom": 11.334, "positions_angstrom": {"Al": [[4.401, 9.521, 2.221], [2.119, 4.524, 8.065], [9.052, 5.814, 9.91], [7.453, 10.493, 8.498], [4.431, 9.487, 7.882], [10.606, 6.145, 4.193], [5.63, 8.985, 5.055], [7.319, 2.471, 0.698], [5.638, 4.692, 1.978], [2.852, 3.594, 2.451], [11.066, 3.365, 9.259]], "La": [[2.868, 1.306, 8.42], [7.05, 6.708, 7.212], [7.276, 10.694, 2.917], [7.984, 3.144, 8.108], [3.109, 6.719, 4.873], [5.177, 3.885, 9.939], [5.404, 0.079, 11.113], [2.322, 6.236, 0.598], [6.343, 7.679, 11.11], [9.34, 0.499, 10.869], [7.259, 6.618, 3.608], [1.707, 10.394, 6.188], [8.365, 3.064, 4.214], [10.547, 4.143, 1.461], [3.813, 0.936, 3.852], [5.095, 4.052, 5.808], [9.601, 9.135, 4.613], [0.87, 3.023, 5.507], [0.134, 6.771, 7.095]], "O": [[1.857, 11.252, 10.721], [5.138, 11.161, 2.148], [0.779, 1.048, 7.276], [2.562, 7.235, 2.741], [9.616, 6.716, 8.482], [3.758, 0.562, 6.298], [1.563, 3.888, 1.262], [0.155, 8.8, 8.578], [2.82, 10.015, 8.424], [8.6, 3.02, 1.684], [2.437, 6.147, 7.295], [9.682, 2.38, 6.247], [2.97, 3.384, 4.196], [7.472, 4.51, 6.275], [6.044, 2.037, 4.927], [11.302, 1.374, 1.1], [7.346, 2.22, 10.275], [1.137, 8.596, 0.861], [10.471, 9.553, 10.959], [10.637, 10.416, 6.138], [11.046, 10.092, 2.765], [5.62, 10.757, 8.216], [5.376, 8.585, 3.335], [1.347, 8.412, 5.038], [7.315, 8.466, 5.241], [8.891, 7.372, 10.86], [3.909, 4.907, 2.042], [9.765, 7.006, 5.508], [9.125, 0.523, 3.748], [4.26, 8.892, 6.204], [9.986, 1.985, 8.985], [7.364, 10.307, 10.299], [2.333, 7.653, 9.971], [7.875, 8.808, 8.094], [10.838, 2.801, 3.572], [6.377, 4.402, 3.544], [9.372, 5.204, 3.4], [1.164, 2.634, 9.918], [9.41, 10.747, 8.803], [5.382, 6.451, 5.276], [8.516, 8.609, 2.227], [4.666, 9.161, 0.53], [5.905, 10.738, 4.929], [1.275, 0.76, 4.371], [3.839, 1.852, 10.474], [5.101, 5.373, 7.94], [7.785, 0.534, 7.29], [2.949, 10.065, 3.086], [4.659, 6.172, 10.689], [2.804, 3.287, 7.087], [10.01, 4.385, 10.233], [7.448, 5.309, 9.421], [5.64, 2.469, 7.73], [11.084, 6.313, 0.688], [0.353, 4.365, 7.913], [0.666, 5.448, 4.998], [5.165, 8.134, 8.75], [5.854, 3.364, 0.869], [6.454, 6.189, 1.502], [10.933, 7.521, 3.107], [3.072, 1.914, 1.888], [2.841, 4.813, 9.608], [7.398, 0.72, 1.062]], "Zr": [[11.026, 0.834, 3.082], [10.095, 0.691, 7.245], [9.559, 8.701, 9.254], [1.36, 8.839, 2.935], [10.249, 8.061, 1.139], [1.877, 1.774, 0.243], [1.341, 9.361, 10.212], [5.852, 0.793, 6.493], [3.809, 6.641, 8.891]]}}, "structure_relaxed_by_dft": {"cubic_cell_side_angstrom": 11.309, "positions_angstrom": {"Al": [[4.379, 9.492, 2.196], [2.108, 4.511, 8.062], [9.032, 5.806, 9.903], [7.44, 10.477, 8.484], [4.414, 9.474, 7.874], [10.574, 6.131, 4.195], [5.558, 8.763, 5.051], [7.293, 2.437, 0.714], [5.631, 4.697, 1.967], [2.855, 3.622, 2.453], [11.042, 3.361, 9.257]], "La": [[2.868, 1.311, 8.407], [7.123, 6.694, 7.192], [7.209, 10.617, 2.991], [7.962, 3.117, 8.087], [3.034, 6.644, 4.866], [5.172, 3.883, 9.923], [5.409, 0.089, 11.094], [2.303, 6.222, 0.564], [6.349, 7.69, 11.078], [9.334, 0.491, 10.884], [7.294, 6.639, 3.551], [1.719, 10.329, 6.195], [8.35, 3.056, 4.219], [10.51, 4.133, 1.466], [3.79, 0.9, 3.846], [5.095, 4.024, 5.809], [9.604, 9.129, 4.629], [0.875, 3.007, 5.504], [0.125, 6.76, 7.091]], "O": [[1.862, 11.239, 10.721], [5.103, 11.138, 2.146], [0.784, 1.052, 7.266], [2.52, 7.179, 2.748], [9.583, 6.696, 8.466], [3.741, 0.583, 6.285], [1.548, 3.912, 1.283], [0.163, 8.778, 8.543], [2.82, 10.021, 8.446], [8.567, 2.994, 1.703], [2.43, 6.116, 7.27], [9.658, 2.385, 6.238], [2.981, 3.464, 4.204], [7.458, 4.506, 6.229], [6.042, 1.987, 4.875], [11.257, 1.379, 1.085], [7.301, 2.193, 10.26], [1.173, 8.57, 0.843], [10.466, 9.547, 10.931], [10.62, 10.377, 6.162], [10.997, 10.046, 2.682], [5.605, 10.743, 8.208], [5.4, 8.56, 3.255], [1.305, 8.359, 5.033], [7.356, 8.53, 5.145], [8.862, 7.365, 10.829], [3.906, 4.922, 1.99], [9.715, 6.958, 5.515], [9.107, 0.483, 3.775], [4.14, 8.895, 6.211], [9.967, 1.983, 8.987], [7.346, 10.235, 10.275], [2.333, 7.621, 9.9], [7.896, 8.811, 8.034], [10.816, 2.785, 3.571], [6.3, 4.458, 3.577], [9.353, 5.183, 3.392], [1.182, 2.661, 9.9], [9.391, 10.74, 8.801], [5.407, 6.75, 5.28], [8.455, 8.591, 2.19], [4.647, 9.158, 0.498], [5.796, 10.611, 4.957], [1.265, 0.731, 4.355], [3.843, 1.863, 10.457], [5.113, 5.37, 7.855], [7.766, 0.531, 7.277], [2.942, 10.002, 3.106], [4.679, 6.167, 10.635], [2.806, 3.29, 7.073], [9.987, 4.377, 10.238], [7.44, 5.288, 9.373], [5.639, 2.468, 7.671], [11.031, 6.314, 0.708], [0.342, 4.365, 7.91], [0.666, 5.427, 4.981], [5.193, 8.123, 8.711], [5.834, 3.339, 0.89], [6.514, 6.136, 1.452], [10.879, 7.506, 3.114], [3.063, 1.939, 1.905], [2.871, 4.81, 9.583], [7.386, 0.688, 1.079]], "Zr": [[10.988, 0.817, 3.072], [10.083, 0.693, 7.247], [9.547, 8.695, 9.231], [1.345, 8.798, 2.916], [10.207, 8.077, 1.146], [1.883, 1.781, 0.248], [1.368, 9.349, 10.179], [5.839, 0.737, 6.449], [3.83, 6.633, 8.84]]}}, "run_times": ["melt and quench on the learned potential PET-MAD-S 1.6 (with VASP's single points, to correct its pressure), 6 runs (102 atoms): 8,318 to 8,882 s each on 4 vCPUs (AMD EPYC).", "r²SCAN+rVV10 relaxation in VASP, 6 runs (102 atoms): 332 to 1,400 s each on 16 vCPUs (AMD EPYC, Intel Xeon).", "r²SCAN response to a field in VASP, 4 runs (102 atoms): 1,962 to 3,573 s each on 16 vCPUs (AMD EPYC, Intel Xeon).", "r²SCAN+rVV10 force constants in VASP, 4 runs (102 atoms): 772 to 1,973 s each on 16 vCPUs (AMD EPYC, Intel Xeon).", "r²SCAN+rVV10 elastic constants in VASP, 6 runs (102 atoms): 1,376 to 2,970 s each on 16 vCPUs (AMD EPYC, Intel Xeon).", "HSE06 levels in VASP, 4 runs (102 atoms): 460 to 773 s each on 16 vCPUs (AMD EPYC).", "r²SCAN optical spectrum in VASP, 4 runs (102 atoms): 865 to 1,169 s each on 16 vCPUs (Intel Xeon)."]}